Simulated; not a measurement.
{"formula": "Cu2MgSiS4", "space_group": "Pmn2_1", "property": "point defect", "of": {"defect": "Cu on Mg's site"}, "method": {"name": "DD-RSH-CAM supercell at one k-point, with the atoms held where r²SCAN left them after a search in PBEsol, and corrected for its size", "program": "VASP 6.6.1, with our DFT code for the band gap and the permittivities, and pydefect 0.10.1 for the correction", "known_error": "This sort of defect wasn't checked systematically, but donors' levels deeper than 0.1 eV were 0.4 eV from measured ones on average, and anion vacancies' 0.2 eV."}, "notes": ["Charges from +1 to −3 were calculated, in a supercell of 64 atoms whose images lie 11.7 Å apart. There, at one mean-value k-point, away from Γ, VASP relaxed 15 defect structures with PBEsol, and then, with r²SCAN, the best at each charge that the defect held. A relaxation stops, often at its first step in the second functional, once it is predicted to gain under 4 meV more in the first or 8 meV in the second, and that gain is counted. One that runs out of steps may have up to 50 meV left. The size correction (after Kumagai and Oba) uses a static permittivity of 7.8 to 8.3 by axis.", "Where Cu has a partly filled d or f shell, its levels are less sure, since its structures and spins are r²SCAN's, and a hybrid too can misplace such a shell.", "Each charge's spin was chosen in PBEsol, at a k-point that splits degenerate levels, so a higher one may be the true one. Only the nearest neighbours are listed, so longer bonds may be left out.", "The remaining notes are on the crystal's structure and ground state.", "r²SCAN puts Cu's and Ag's filled d levels too high, so such a compound's gap is typically 0.6 to 1.1 eV too narrow, and can close."], "caution": "Some of these results are doubtful; see the notes after them.", "values": {"host_band_gap_eV": 3.83, "stable_charges": [1, 0, -1], "transition_levels": [{"charges": "+1/0", "above_valence_band_eV": 0.49, "below_conduction_band_eV": 3.33}, {"charges": "0/-1", "above_valence_band_eV": 1.24, "below_conduction_band_eV": 2.59}]}, "structure": {"cell": {"a": 7.543, "b": 6.406, "c": 6.17}, "sites": [["Cu", "4b", 0.2479, 0.1766, 0], ["Mg", "2a", 0, 0.3439, 0.4897], ["Si", "2a", 0, 0.678, 0.9919], ["S", "2a", 0, 0.3587, 0.889], ["S", "2a", 0, 0.6953, 0.3389], ["S", "4b", 0.2284, 0.8379, 0.8691]], "relaxed_in": "r²SCAN", "starting_structure": "a measured one from the Crystallography Open Database"}, "ground_state": {"method": "r²SCAN", "program": "our DFT code", "energy_above_hull_meV_per_atom": 2, "magnetic_order": "none"}, "notes_on_the_results": {"notes": ["VASP then ran DD-RSH-CAM on four of the defect's structures and on the perfect cell, with the atoms held. Those are the states that were stable in r²SCAN or might become so, and the hybrid hasn't tested any other charge. The valence-band top is the perfect cell's highest level, moved by r²SCAN's step from its k-point to the true top, and the gap of 3.8 eV is DD-RSH-CAM's by our DFT code. DD-RSH-CAM's share of exact exchange falls from 100% at short range to 17% at long range, which is the inverse of the crystal's electronic permittivity, and is half way between at 0.4 Å. In our tests DD-RSH-CAM gives Cu₂O its measured gap, but makes those of CuCl, CuBr and CuI 0.5 to 0.8 eV too wide.", "As the Fermi level rises through the gap, the defect's charge goes from +1 to 0, then −1. (+1/0) lies 0.49 eV above the valence-band top and 3.33 eV below the conduction-band bottom. (0/−1) lies 1.24 eV above the valence-band top and 2.59 eV below the conduction-band bottom.", "Counting from the valence-band top, the study from r²SCAN's energies, in HSE06's gap of 3.1 eV, has (0/−1) at 0.19 eV. That puts (0/−1) 2.87 eV below HSE06's conduction-band bottom.", "At a charge of −1, it has 4 S at 2.31 to 2.37 Å, where Mg had 4 S at 2.44 to 2.47 Å. At a charge of 0, with one unpaired electron and 92% of the atoms' spin on one Cu, it has 4 S at 2.31 to 2.37 Å, where Mg had 4 S at 2.44 to 2.47 Å. At a charge of +1, with two unpaired electrons and 89% of the atoms' spin on two Cu, it has 4 S at 2.30 to 2.36 Å, where Mg had 4 S at 2.44 to 2.47 Å.", "At a charge of +1, DD-RSH-CAM leaves a force of 1.1 eV/Å, net of any in the perfect cell, on an atom, so that state might gain up to some tenths of an eV by relaxing."]}, "run_times": {"this_property": ["Our DFT code, r²SCAN DFPT permittivity and Born charges with their ground state (16 atoms, 54 k-points, further k-points of its own for the field's response): 2.8 min on 4 vCPUs (Intel Xeon 6975P-C).", "Our DFT code, RPA@r²SCAN dielectric matrix at one q-point with its ground state (16 atoms, 2 k-points, 1,244 empty bands, 150 eV screening cutoff): 35 s on 16 vCPUs (AMD EPYC).", "Our DFT code, DD-RSH-CAM single point (16 atoms, 36 k-points): 1.8 min on 16 vCPUs (AMD EPYC).", "Our DFT code, DD-RSH-CAM's screened stand-in single point with band energies (16 atoms, 36 k-points, bands at 3 k-points): 2.3 min on 16 vCPUs (AMD EPYC).", "Our DFT code, r²SCAN single point (16 atoms, 36 k-points): 9 s on 4 vCPUs (AMD EPYC).", "Our DFT code, HSE06 single point with band energies (16 atoms, 36 k-points, bands at 3 k-points): 84 s on 16 vCPUs (AMD EPYC).", "Our DFT code, r²SCAN single point with band energies (16 atoms, 64 k-points, bands at 4 k-points): 11 s on 4 vCPUs (AMD EPYC).", "Our DFT code, r²SCAN DFPT Γ-point phonons, permittivity and Born charges with their ground state (16 atoms, 54 k-points, further k-points of its own for the field's response): 63 s on 16 vCPUs (AMD EPYC).", "pydefect, finite-size charge corrections, 19 runs: 2 to 4 s each on 4 vCPUs, summing to 43 s.", "Its runs, timed or not, include those on the perfect crystal, and the semilocal search for the defect's structures."]}}